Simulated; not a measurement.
{"formula": "GeIrSe", "space_group": "P2_1", "property": "point defect", "of": {"defect": "S on Se's site", "site": ["Se", "2a", 0.3368, 0.2591, 0.9382]}, "method": {"name": "r²SCAN supercell at one k-point, searched from several starting structures in PBEsol, corrected for its size, and set against HSE06's band edges", "program": "VASP 6.6.1, with our DFT code for the band edges and the permittivity, and pydefect 0.10.1 for the correction"}, "notes": ["An electron that might trap itself beside it wasn't sought. Only the nearest neighbours are listed, so longer bonds may be left out.", "The remaining notes are on the crystal's structure and ground state.", "With spin–orbit coupling a gap in r²SCAN is usually too narrow, so it needn't be nearer the real one than the gap without."], "structure": {"cell": {"a": 6.167, "b": 6.13, "c": 6.267, "beta": 113.92}, "sites": [["Ge", "2a", 0.1481, 0, 0.1285], ["Ge", "2a", 0.345, 0.494, 0.4279], ["Ir", "2a", 0.2708, 0.139, 0.5432], ["Ir", "2a", 0.2771, 0.64, 0.0442], ["Se", "2a", 0.1539, 0.7529, 0.6243], ["Se", "2a", 0.3368, 0.2591, 0.9382]], "relaxed_in": "r²SCAN", "starting_structure": "a calculated one from the Alexandria database"}, "values": {"host_band_gap_eV": 1.35, "stable_charges": [0], "transition_levels": [], "formation_energy_with_fermi_level_at_valence_band_top_eV": {"0": -0.03}, "formation_energy_with_fermi_level_in_mid_gap_eV": -0.03, "growth_for_these_energies": {"favours_the_defect": "most", "chemical_potentials_from_elements_at_0_K_eV": {"S": -0.88, "Se": -0.62}, "in_equilibrium_with": ["elemental Ir", "solid Ge₃Ir₂Se₃ from the Materials Project", "solid GeIrS from Alexandria"]}}, "ground_state": {"method": "r²SCAN", "program": "our DFT code", "energy_above_hull_meV_per_atom": 43, "magnetic_order": "none"}, "notes_on_the_results": {"notes": ["Charges from +2 to −2 were calculated, in a supercell of 72 atoms whose images lie 11.5 Å apart. There, at one mean-value k-point, away from Γ, VASP relaxed 16 defect structures with PBEsol, and then, with r²SCAN, the best at each charge that the defect held. A relaxation stops, often at its first step in the second functional, once it is predicted to gain under 4 meV more in the first or 8 meV in the second, and that gain is counted. One that runs out of steps may have up to 50 meV left. The size correction (after Kumagai and Oba) uses a static permittivity of 24 to 25 by axis. Of two sites it is on the one that is lowest at a charge of 0, by 0.27 eV in PBEsol. Its other charges were started only there, and on another site its levels may differ.", "Aligned by the mean electrostatic potential, HSE06's valence-band top lies 0.24 eV below r²SCAN's, and its conduction-band bottom 0.16 eV above r²SCAN's, whose gap is 0.96 eV with the supercell's settings. These values leave out spin–orbit coupling, which narrows the ground state's gap by 0.14 eV. Unless it is said below, a deep level stays put while those edges move, so its depth changes by that edge's shift.", "The defect is neutral at every Fermi level, with no level in the gap.", "At a charge of 0, it has 3 Ir at 2.36 to 2.44 Å and 1 Ge at 2.50 Å, where Se had 3 Ir at 2.45 to 2.49 Å and 1 Ge at 2.53 Å.", "These energies put the crystal 2 meV per atom above its competing phases of other formulas, which is within the functional's error, so it is taken as level with them, which narrows the chemical potentials' range or fixes them.", "When neutral it costs about nothing, so it mixes freely with the host.", "The remaining notes are on the crystal's structure and ground state.", "The crystal lies 43 meV per atom above another structure of this formula, one built by analogy with a form of IrGeAs, in space group P2_1/c.", "At its size, the gap in r²SCAN is typically 20 to 40% too narrow, by our tests, and can be under half the real one."], "on_the_method": {"known_error": "This sort of defect wasn't checked systematically, but donors' levels deeper than 0.1 eV were 0.4 eV from measured ones on average, and anion vacancies' 0.6 eV; formation energies were 0.5 eV off for Schottky and Frenkel pairs, nearly all in halides, and a like calculation of neutral oxygen vacancies was 0.8 eV off."}}, "run_times": {"this_property": ["Our DFT code, r²SCAN single point (12 atoms, 48 k-points): 11 s on 4 vCPUs (AMD EPYC).", "Our DFT code, HSE06 single point with band energies (12 atoms, 72 k-points, bands at 7 k-points): 3.8 min on 16 vCPUs (AMD EPYC).", "Our DFT code, r²SCAN single point with band energies (12 atoms, 96 k-points, bands at 4 k-points): 20 s on 4 vCPUs (AMD EPYC).", "Our DFT code, r²SCAN DFPT Γ-point phonons, permittivity and Born charges with their ground state (12 atoms, 5×5×5 k-mesh, further k-points of its own for the field's response): 2.1 min on 16 vCPUs (AMD EPYC).", "pydefect, finite-size charge corrections, 12 runs: 2 to 4 s each on 4 vCPUs (AMD EPYC), summing to 33 s.", "Its runs, timed or not, include those on the perfect crystal, and any on an element, but not those behind its hull of competing phases."]}}